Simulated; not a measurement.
{"property": "adsorption energy", "adsorbate": "GeCl4", "adsorbate_name": "germanium tetrachloride", "adsorbate_formula": "Cl4Ge", "surface": "bare α-Al₂O₃(0001)", "series": ["Adsorption of the compounds MCl4 on bare α-Al₂O₃(0001), changing the central atom M", "Adsorption of GeCl4 on bare oxides, changing the oxide", "Adsorption of GeCl4 on α-Al₂O₃(0001), changing how the surface is ended"], "definition": "The energy of the slab with one adsorbate, less those of the relaxed clean slab and the free adsorbate, so that a negative one means binding. It has no zero-point, thermal or spin–orbit term.", "method": "Plane-wave PAW DFT, with a dipole correction and Gaussian smearing of 0.01 eV, extrapolated to none. r²SCAN+rVV10 relaxed the slabs at a cutoff of 570 eV with the Γ point. rev-vdW-DF2, RPBE-D3, HSE06-D3 and ωB97M-V are self-consistent single points on those structures, at 510 eV (570 for ωB97M-V). D3 is the dftd3 library's, with zero damping for RPBE and Becke–Johnson damping for HSE06. The free adsorbate is in a box, at Γ. The DFT code's cutoffs are the middle of a smooth edge, and its single points have its search for lower electronic states. The slab's runs have no spin, and that with the adsorbate was tested for a magnetic state.", "slab": "The slab was cut from the bulk crystal, with 4 Al–O₃–Al layers, of which the lowest is held. Its back is bare and relaxed. Its cell has 56 Al and 84 O, and one adsorbate on one side, which is 0.73 per nm².", "search": "The learned potential PET-MAD with D3 and another learned potential proposed poses from 208 starts and 48 further moves. DFT took a few steps in 12 trials, and went on to relax 8. The search was for the whole molecule, and didn't look for its reactions, whose products may lie much lower. Starts were put in contact, so a barrier may lie between the gas and a structure here.", "known_errors": "Against 25 measured energies of small molecules on bare MgO, TiO₂ and ZnO, r²SCAN+rVV10 passed our check. It missed them by 0.12 eV on average (20% of their mean), always binding too strongly, and changes between like cases by 0.08 eV (23%). The other methods' errors in the energies were 9% in rev-vdW-DF2, 17% in RPBE-D3, 24% in HSE06-D3 and 19% in ωB97M-V. None of those adsorbates had Cl or Ge, so this case counts as unchecked. In 76 adsorptions of molecules on silicon and, less often, its oxide and nitride, mostly weak ones, the mean differences from our values corrected to CCSD(T) were 8% (0.05 eV) for r²SCAN+rVV10, 10% for rev-vdW-DF2, 12% for ωB97M-V, 15% for RPBE-D3 and 17% for HSE06-D3. In 70 random cases, two searches that were at least as thorough as this one differed by over 0.05 eV in five (by up to 1.2 eV, or about 50%), and in a sixth only one of them found a minimum with the molecule whole. So a lower structure is missed in a few per cent or more. In 25 cases, 1.3 to 2 times the area moved the energy by 0.02 eV on average (1%), and 0.19 at most. In 27 cases on nine crystalline faces, a slab half as thick again moved it by 0.01 eV on average (1%) and 0.08 at most, but on rutile TiO₂(110) the thickness moved it by up to 0.3 eV (12%).", "adsorption_energy_eV": {"r²SCAN+rVV10": -0.78, "rev-vdW-DF2": -0.66, "RPBE-D3": -0.62, "HSE06-D3": -0.95, "ωB97M-V": -0.81}, "agreement": "The 5 functionals agree on the sign. They span 0.33 eV, or 42% of r²SCAN+rVV10's value.", "lower_product_from_another_start": {"about": "So in r²SCAN+rVV10 the whole adsorbate is at best metastable. The barrier to this wasn't calculated and may be high, and other products may lie lower.", "binding": "It is split into Cl3Ge (bonded to the surface's Al and O) and Cl (bonded to the surface's Al). Within the adsorbate 1 Ge–Cl bond opened. Within the slab 3 Al–O bonds formed.", "energy_from_the_same_zero_eV": {"r²SCAN+rVV10": -1.97, "rev-vdW-DF2": -1.7, "RPBE-D3": -1.78, "HSE06-D3": -2.21, "ωB97M-V": -1.99}}, "log10_of_the_desorption_rate_per_s": {"about": "Only an estimate, which takes the binding energy for the barrier. Its prefactor of 1e16 per second is assumed, and could be off by two or three powers of ten. Each 0.1 eV of error in the energy is about another, and r²SCAN+rVV10 mostly binds too strongly, so the true rate is probably higher, and may lie outside the range. A reaction may come first.", "150 °C": {"r²SCAN+rVV10": 7, "range_over_the_functionals": [5, 9]}, "300 °C": {"r²SCAN+rVV10": 9, "range_over_the_functionals": [8, 11]}}, "in_r²SCAN+rVV10": {"geometry": {"about": "A bond here is a distance within 0.4 Å of the sum of two covalent radii, or 0.3 Å with H, and a partial one within about 0.7 Å.", "binding": "Its Cl is near enough to the surface's Al for a long or partial bond.", "bonds_to_the_surface": {"adsorbate Cl (which had bonds to 1 Ge) to surface Al (which had bonds to 3 O)": {"ang": [2.74], "bond_index_ICOBI": [0.22]}}, "height_of_its_lowest_Cl_over_the_outermost_Al_and_O_ang": 2.78, "its_most_changed_bonds_free_and_adsorbed_ang": {"Ge–Cl": [[2.114, 2.133], [2.115, 2.133], [2.115, 2.132], [2.115, 2.116]]}, "largest_move_in_the_slab_but_for_H_ang": {"Al": 0.1}, "shortest_distance_to_its_periodic_images_ang": 9.02}, "parts_of_the_energy_eV": {"straining_the_slab": 0.08, "straining_the_adsorbate": 0.09, "joining_the_two_in_those_shapes": -0.95}, "rVV10's_term_within_the_whole_eV": -0.39, "bader_charges_e": {"net_on_the_adsorbate's_atoms": -0.01, "at_its_closest_bonds_before_and_after": {"adsorbate Cl (which had bonds to 1 Ge)": [-0.49, -0.5], "surface Al (which had bonds to 3 O)": [2.55, 2.55]}}, "dipole_of_the_free_adsorbate_debye": 0.0, "shift_of_the_vacuum_level_on_adsorption_eV": -0.55, "vibrations": {"about": "Harmonic and unscaled. The slab is fixed. Modes against the surface are rough, and those under 100 cm⁻¹ aren't listed.", "free_per_cm": [450, 448, 448, 387, 168, 168, 168, 123, 123], "adsorbed_per_cm": [439, 426, 426, 366, 186, 181, 180, 135, 134], "change_of_zero_point_energy_on_adsorption_eV": 0.02}, "structure": {"about": "In Å, from the slab's nearest atom, with z along the outward normal.", "cell_ang": [[12.576, 0.0, 0.0], [-6.288, 10.891, 0.0], [0.0, 0.0, 28.0]], "adsorbate": ["Ge -2.67 -0.52 3.14", "Cl -0.82 0.39 2.59", "Cl -4.38 0.62 2.59", "Cl -2.67 -0.52 5.26", "Cl -2.80 -2.58 2.59"], "nearest_atoms_of_the_slab": ["Al 0.00 0.00 0.00", "Al -3.56 -3.09 0.00", "Al -4.46 1.54 0.00", "O -2.00 -3.70 -0.26", "O -0.25 1.65 -0.26", "O -5.76 0.49 -0.26", "O -1.29 -1.07 -0.24", "O -2.88 0.96 -0.24", "O -3.85 -1.44 -0.24", "O 1.57 -0.58 -0.23", "O -4.85 -4.16 -0.23", "O -4.74 3.19 -0.23"]}}, "orbital_levels_from_the_vacuum_eV": {"about": "A thin slab's edges differ from a thick crystal's, and may be those of either face. An empty level within 1.2 eV of the vacuum is left out.", "r²SCAN+rVV10": {"clean_slab_over_the_whole_zone": {"highest_filled": -6.63, "lowest_empty": -1.29}, "free_adsorbate": {"highest_filled": -8.57, "lowest_empty": -3.28}, "with_the_adsorbate_on_the_mesh": {"highest_filled": -6.1, "lowest_empty": -4.08, "shares_of_those_on_the_adsorbate": [0.0, 0.97]}}, "HSE06": {"clean_slab_over_the_whole_zone": {"highest_filled": -7.37}, "free_adsorbate": {"highest_filled": -9.27, "lowest_empty": -2.94}, "with_the_adsorbate_on_the_mesh": {"highest_filled": -6.83, "lowest_empty": -3.68, "shares_of_those_on_the_adsorbate": [0.0, 0.96]}}}, "runs_below": "They are those on the slab with its adsorbate, and any that ran out of memory. The references' had like inputs, and are left out with their warnings. The first steps were stopped after six on purpose, which the DFT code can call a failure.", "run_times": ["relaxations with a learned potential, and not DFT (145 atoms): 29 s on one shared H100.", "search for poses with the learned potential PET-MAD-S 1.6.0 and D3 (145 atoms): 898 s on 16 vCPUs (AMD EPYC).", "r²SCAN+rVV10 first steps from several poses in the DFT code, 4 runs (145 atoms): 141 to 358 s each on 8 vCPUs (AMD EPYC).", "r²SCAN+rVV10 relaxation, 7 runs (145 atoms): 74 to 239 s each on 8 vCPUs (AMD EPYC).", "r²SCAN+rVV10 forces at displaced structures, for vibrations, in the DFT code (145 atoms): 934 s on 8 vCPUs (AMD EPYC).", "r²SCAN+rVV10 single point, 2 runs (145 atoms): 82 to 228 s each on 8 vCPUs (AMD EPYC).", "rev-vdW-DF2 and RPBE single points, 2 runs (145 atoms): 29 to 107 s each on 8 vCPUs (AMD EPYC, Intel Xeon).", "HSE06 single point, 2 runs (145 atoms): 13 to 15 s each on one H200.", "ωB97M-V single point, 2 runs (145 atoms): 18 to 23 s each on one H200."]}